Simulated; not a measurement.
{"material": "amorphous Ca₀.₆Y₀.₄O₁.₂ on GaN", "family": "amorphous insulators on GaN and silicon carbide", "design": {"channel": "GaN", "host": "Ca", "guest": "Y", "share": 0.4, "nitrogen": 0}, "what": "one periodic stack of amorphous Ca₀.₆Y₀.₄O₁.₂ and GaN(0001), with two interfaces", "formula": "Ca30Ga120Y20H18N120O69", "method": "Quenched from the melt with the learned potential PET-MAD, and partly relaxed in r²SCAN with the channel's inner planes held. The barriers use this stack's line-up, HSE06 edges for the channel, and dielectric-dependent PBE0 edges for the vibrating glass. The channel is two mirrored halves, whose backs are capped with hydrogen and face each other across a gap.", "check_against_measurements": {"summary": "Barriers for holes were compared with 18 photoemission values from three groups, mostly of simple oxides on GaN. A change of insulator within one group's values was 0.63 eV off, against 1.03 eV for predicting no change, but among the metal oxides alone it was hardly better than predicting no change. Barriers for electrons failed the same check (1.6 eV off, no better than no change), and oxynitrides, the interface's own dipole and the other properties are unchecked.", "properties": {"barrier for holes": {"bar": "missed, with an error in a change of 0.63 eV, where 0.5 was allowed and predicting no change gives 1.03", "least_change_taken_as_resolved": "0.65 eV"}}, "failed": {"barrier for electrons": "an error in a change of 1.63 eV, against a bar of 0.50 and 1.60 for predicting no change"}}, "known_limit": "Against 12 measured cases on GaN and SiC, ten of this method's conduction edges were within about 0.8 eV, as often high as low. MgO's was about 3 eV too low, and that of an oxide of Al and Ti 1.5 eV too high. So a change in the barrier for electrons between insulators was no better than predicting none.", "caveats": ["By our own rule, a cell is partly crystallised if its cations' strongest Bragg peak is over half a perfect crystal's. Glassy ones have 0.15 to 0.4 of it, and some lie between.", "The hybrid's gaps of these glasses can miss those of real films by about 2 eV either way. Silica's is 9.9 eV against a measured 8.9 (Afanas'ev and Stesmans, 2000), and MgO's barriers on GaN are 2.3 eV for holes and 0.1 for electrons, against a measured 1.2 and 2.8 (Supardan and colleagues, 2019)."], "caution": "Some of these results are doubtful; see the notes after them.", "quench_ps": 13.8, "partly_crystallised": false, "strongest_bragg_peak_of_the_cations": 0.288, "barriers_ev": {"electrons": 2.091, "holes": -0.059}, "r2scan_gap_at_one_k_point_ev": 0.948, "largest_force_left_ev_angstrom": 0.479, "structure_from_learned_potential": {"lattice_angstrom": [[9.567, 5.524, 0.0], [-9.567, 5.524, 0.0], [0.0, 0.0, 51.794]], "sites_fractional": [["Ga", 0.0032, 0.5052, 0.5443], ["Ga", 0.1874, 0.8386, 0.543], ["Ga", 0.0057, 0.9989, 0.5348], ["Ga", 0.1686, 0.3368, 0.5451], ["Ga", 0.3487, 0.6639, 0.543], ["Ga", 0.3361, 0.1719, 0.5423], ["Ga", 0.509, 0.498, 0.5423], ["Ga", 0.6668, 0.8371, 0.5339], ["Ga", 0.5068, 0.01, 0.5435], ["Ga", 0.6701, 0.3365, 0.5349], ["Ga", 0.8382, 0.6729, 0.5448], ["Ga", 0.8434, 0.1672, 0.5451], ["N", 0.1775, 0.6658, 0.5307], ["N", 0.3423, 0.0088, 0.5291], ["N", 0.167, 0.1707, 0.5294], ["N", 0.3394, 0.4944, 0.5299], ["N", 0.5026, 0.8416, 0.5286], ["N", 0.5024, 0.3318, 0.5274], ["N", 0.6735, 0.6726, 0.5293], ["N", 0.8387, 0.0013, 0.5282], ["N", 0.6779, 0.171, 0.5301], ["N", 0.8367, 0.5077, 0.5299], ["N", 0.0108, 0.8329, 0.5303], ["N", 0.002, 0.3367, 0.5309], ["Ga", 0.1681, 0.6659, 0.4926], ["Ga", 0.3343, 0.0013, 0.4919], ["Ga", 0.1691, 0.1702, 0.4912], ["Ga", 0.3334, 0.4988, 0.4923], ["Ga", 0.4971, 0.8338, 0.4907], ["Ga", 0.4986, 0.3329, 0.4904], ["Ga", 0.6673, 0.6649, 0.4911], ["Ga", 0.8344, 0.0023, 0.4899], ["Ga", 0.6678, 0.165, 0.4915], ["Ga", 0.8361, 0.5026, 0.4914], ["Ga", 0.0016, 0.831, 0.4915], ["Ga", 0.0007, 0.3343, 0.493], ["N", 0.0, 0.5, 0.4792], ["N", 0.1667, 0.8333, 0.4792], ["N", 0.0, 0.0, 0.4792], ["N", 0.1667, 0.3333, 0.4792], ["N", 0.3333, 0.6667, 0.4792], ["N", 0.3333, 0.1667, 0.4792], ["N", 0.5, 0.5, 0.4792], ["N", 0.6667, 0.8333, 0.4792], ["N", 0.5, 0.0, 0.4792], ["N", 0.6667, 0.3333, 0.4792], ["N", 0.8333, 0.6667, 0.4792], ["N", 0.8333, 0.1667, 0.4792], ["Ga", 0.0, 0.5, 0.4414], ["Ga", 0.1667, 0.8333, 0.4414], ["Ga", 0.0, 0.0, 0.4414], ["Ga", 0.1667, 0.3333, 0.4414], ["Ga", 0.3333, 0.6667, 0.4414], ["Ga", 0.3333, 0.1667, 0.4414], ["Ga", 0.5, 0.5, 0.4414], ["Ga", 0.6667, 0.8333, 0.4414], ["Ga", 0.5, 0.0, 0.4414], ["Ga", 0.6667, 0.3333, 0.4414], ["Ga", 0.8333, 0.6667, 0.4414], ["Ga", 0.8333, 0.1667, 0.4414], ["N", 0.1667, 0.6667, 0.4291], ["N", 0.3333, 1.0, 0.4291], ["N", 0.1667, 0.1667, 0.4291], ["N", 0.3333, 0.5, 0.4291], ["N", 0.5, 0.8333, 0.4291], ["N", 0.5, 0.3333, 0.4291], ["N", 0.6667, 0.6667, 0.4291], ["N", 0.8333, 1.0, 0.4291], ["N", 0.6667, 0.1667, 0.4291], ["N", 0.8333, 0.5, 0.4291], ["N", 0.0, 0.8333, 0.4291], ["N", 1.0, 0.3333, 0.4291], ["Ga", 0.1667, 0.6667, 0.3913], ["Ga", 0.3333, 1.0, 0.3913], ["Ga", 0.1667, 0.1667, 0.3913], ["Ga", 0.3333, 0.5, 0.3913], ["Ga", 0.5, 0.8333, 0.3913], ["Ga", 0.5, 0.3333, 0.3913], ["Ga", 0.6667, 0.6667, 0.3913], ["Ga", 0.8333, 1.0, 0.3913], ["Ga", 0.6667, 0.1667, 0.3913], ["Ga", 0.8333, 0.5, 0.3913], ["Ga", 0.0, 0.8333, 0.3913], ["Ga", 1.0, 0.3333, 0.3913], ["N", 0.0, 0.5, 0.3789], ["N", 0.1667, 0.8333, 0.3789], ["N", 0.0, 0.0, 0.3789], ["N", 0.1667, 0.3333, 0.3789], ["N", 0.3333, 0.6667, 0.3789], ["N", 0.3333, 0.1667, 0.3789], ["N", 0.5, 0.5, 0.3789], ["N", 0.6667, 0.8333, 0.3789], ["N", 0.5, 0.0, 0.3789], ["N", 0.6667, 0.3333, 0.3789], ["N", 0.8333, 0.6667, 0.3789], ["N", 0.8333, 0.1667, 0.3789], ["Ga", 0.0, 0.5, 0.3411], ["Ga", 0.1667, 0.8333, 0.3411], ["Ga", 0.0, 0.0, 0.3411], ["Ga", 0.1667, 0.3333, 0.3411], ["Ga", 0.3333, 0.6667, 0.3411], ["Ga", 0.3333, 0.1667, 0.3411], ["Ga", 0.5, 0.5, 0.3411], ["Ga", 0.6667, 0.8333, 0.3411], ["Ga", 0.5, 0.0, 0.3411], ["Ga", 0.6667, 0.3333, 0.3411], ["Ga", 0.8333, 0.6667, 0.3411], ["Ga", 0.8333, 0.1667, 0.3411], ["N", 0.1667, 0.6667, 0.3288], ["N", 0.3333, 1.0, 0.3288], ["N", 0.1667, 0.1667, 0.3288], ["N", 0.3333, 0.5, 0.3288], ["N", 0.5, 0.8333, 0.3288], ["N", 0.5, 0.3333, 0.3288], ["N", 0.6667, 0.6667, 0.3288], ["N", 0.8333, 1.0, 0.3288], ["N", 0.6667, 0.1667, 0.3288], ["N", 0.8333, 0.5, 0.3288], ["N", 0.0, 0.8333, 0.3288], ["N", 1.0, 0.3333, 0.3288], ["H", 0.3333, 1.0, 0.3091], ["H", 0.1667, 0.1667, 0.3091], ["H", 0.3333, 0.5, 0.3091], ["H", 0.5, 0.8333, 0.3091], ["H", 0.6667, 0.6667, 0.3091], ["H", 0.6667, 0.1667, 0.3091], ["H", 0.8333, 0.5, 0.3091], ["H", 0.0, 0.8333, 0.3091], ["H", 1.0, 0.3333, 0.3091], ["Ga", 0.9811, 0.475, 0.9985], ["Ga", 0.165, 0.8351, 0.9966], ["Ga", 0.9988, 0.0012, 0.9988], ["Ga", 0.1718, 0.3369, 0.9987], ["Ga", 0.3289, 0.6636, 0.0058], ["Ga", 0.3357, 0.1685, 0.0061], ["Ga", 0.5039, 0.507, 0.9984], ["Ga", 0.669, 0.8358, 0.0055], ["Ga", 0.5069, 0.0061, 0.9988], ["Ga", 0.663, 0.3362, 0.9988], ["Ga", 0.8403, 0.6696, 0.9991], ["Ga", 0.8403, 0.1893, 0.9993], ["N", 0.157, 0.6596, 0.0091], ["N", 0.3355, 0.9987, 0.0116], ["N", 0.167, 0.1673, 0.012], ["N", 0.3369, 0.502, 0.013], ["N", 0.4981, 0.8329, 0.0123], ["N", 0.4984, 0.3394, 0.0131], ["N", 0.6731, 0.671, 0.0127], ["N", 0.8325, 0.0103, 0.0108], ["N", 0.6677, 0.1718, 0.0127], ["N", 0.8314, 0.4993, 0.0123], ["N", 0.0042, 0.838, 0.0122], ["N", 0.0109, 0.334, 0.0145], ["Ga", 0.1625, 0.6653, 0.0496], ["Ga", 0.3332, 0.9981, 0.0501], ["Ga", 0.1652, 0.167, 0.0503], ["Ga", 0.3336, 0.498, 0.0506], ["Ga", 0.5001, 0.8346, 0.0512], ["Ga", 0.5018, 0.3355, 0.0507], ["Ga", 0.6678, 0.6654, 0.0505], ["Ga", 0.8354, 0.0038, 0.05], ["Ga", 0.6674, 0.1681, 0.0499], ["Ga", 0.833, 0.4997, 0.0497], ["Ga", 0.0005, 0.8338, 0.0495], ["Ga", 0.0015, 0.3338, 0.0509], ["N", 0.0, 0.5, 0.0625], ["N", 0.1667, 0.8333, 0.0625], ["N", 0.0, 0.0, 0.0625], ["N", 0.1667, 0.3333, 0.0625], ["N", 0.3333, 0.6667, 0.0625], ["N", 0.3333, 0.1667, 0.0625], ["N", 0.5, 0.5, 0.0625], ["N", 0.6667, 0.8333, 0.0625], ["N", 0.5, 0.0, 0.0625], ["N", 0.6667, 0.3333, 0.0625], ["N", 0.8333, 0.6667, 0.0625], ["N", 0.8333, 0.1667, 0.0625], ["Ga", 0.0, 0.5, 0.1003], ["Ga", 0.1667, 0.8333, 0.1003], ["Ga", 0.0, 0.0, 0.1003], ["Ga", 0.1667, 0.3333, 0.1003], ["Ga", 0.3333, 0.6667, 0.1003], ["Ga", 0.3333, 0.1667, 0.1003], ["Ga", 0.5, 0.5, 0.1003], ["Ga", 0.6667, 0.8333, 0.1003], ["Ga", 0.5, 0.0, 0.1003], ["Ga", 0.6667, 0.3333, 0.1003], ["Ga", 0.8333, 0.6667, 0.1003], ["Ga", 0.8333, 0.1667, 0.1003], ["N", 0.1667, 0.6667, 0.1126], ["N", 0.3333, 1.0, 0.1126], ["N", 0.1667, 0.1667, 0.1126], ["N", 0.3333, 0.5, 0.1126], ["N", 0.5, 0.8333, 0.1126], ["N", 0.5, 0.3333, 0.1126], ["N", 0.6667, 0.6667, 0.1126], ["N", 0.8333, 1.0, 0.1126], ["N", 0.6667, 0.1667, 0.1126], ["N", 0.8333, 0.5, 0.1126], ["N", 0.0, 0.8333, 0.1126], ["N", 1.0, 0.3333, 0.1126], ["Ga", 0.1667, 0.6667, 0.1504], ["Ga", 0.3333, 1.0, 0.1504], ["Ga", 0.1667, 0.1667, 0.1504], ["Ga", 0.3333, 0.5, 0.1504], ["Ga", 0.5, 0.8333, 0.1504], ["Ga", 0.5, 0.3333, 0.1504], ["Ga", 0.6667, 0.6667, 0.1504], ["Ga", 0.8333, 1.0, 0.1504], ["Ga", 0.6667, 0.1667, 0.1504], ["Ga", 0.8333, 0.5, 0.1504], ["Ga", 0.0, 0.8333, 0.1504], ["Ga", 1.0, 0.3333, 0.1504], ["N", 0.0, 0.5, 0.1628], ["N", 0.1667, 0.8333, 0.1628], ["N", 0.0, 0.0, 0.1628], ["N", 0.1667, 0.3333, 0.1628], ["N", 0.3333, 0.6667, 0.1628], ["N", 0.3333, 0.1667, 0.1628], ["N", 0.5, 0.5, 0.1628], ["N", 0.6667, 0.8333, 0.1628], ["N", 0.5, 0.0, 0.1628], ["N", 0.6667, 0.3333, 0.1628], ["N", 0.8333, 0.6667, 0.1628], ["N", 0.8333, 0.1667, 0.1628], ["Ga", 0.0, 0.5, 0.2006], ["Ga", 0.1667, 0.8333, 0.2006], ["Ga", 0.0, 0.0, 0.2006], ["Ga", 0.1667, 0.3333, 0.2006], ["Ga", 0.3333, 0.6667, 0.2006], ["Ga", 0.3333, 0.1667, 0.2006], ["Ga", 0.5, 0.5, 0.2006], ["Ga", 0.6667, 0.8333, 0.2006], ["Ga", 0.5, 0.0, 0.2006], ["Ga", 0.6667, 0.3333, 0.2006], ["Ga", 0.8333, 0.6667, 0.2006], ["Ga", 0.8333, 0.1667, 0.2006], ["N", 0.1667, 0.6667, 0.2129], ["N", 0.3333, 1.0, 0.2129], ["N", 0.1667, 0.1667, 0.2129], ["N", 0.3333, 0.5, 0.2129], ["N", 0.5, 0.8333, 0.2129], ["N", 0.5, 0.3333, 0.2129], ["N", 0.6667, 0.6667, 0.2129], ["N", 0.8333, 1.0, 0.2129], ["N", 0.6667, 0.1667, 0.2129], ["N", 0.8333, 0.5, 0.2129], ["N", 0.0, 0.8333, 0.2129], ["N", 1.0, 0.3333, 0.2129], ["H", 0.3333, 1.0, 0.2326], ["H", 0.1667, 0.1667, 0.2326], ["H", 0.3333, 0.5, 0.2326], ["H", 0.5, 0.8333, 0.2326], ["H", 0.6667, 0.6667, 0.2326], ["H", 0.6667, 0.1667, 0.2326], ["H", 0.8333, 0.5, 0.2326], ["H", 0.0, 0.8333, 0.2326], ["H", 1.0, 0.3333, 0.2326], ["O", 0.5751, 0.4943, 0.574], ["O", 0.8484, 0.1165, 0.5781], ["Y", 0.8476, 0.094, 0.7565], ["Ca", 0.1834, 0.0824, 0.7632], ["O", 0.6263, 0.8805, 0.8857], ["Ca", 0.0255, 0.1206, 0.8337], ["O", 0.3914, 0.2262, 0.8652], ["O", 0.2069, 0.8294, 0.891], ["Ca", 0.7003, 0.1029, 0.8862], ["O", 0.8386, 0.7578, 0.9093], ["O", 0.9684, 0.0042, 0.7411], ["O", 0.4911, 0.0875, 0.9107], ["Ca", 0.9474, 0.7261, 0.8756], ["O", 0.6183, 0.3286, 0.9653], ["Ca", 0.6388, 0.6051, 0.6656], ["Y", 0.4173, 0.2604, 0.7121], ["Ca", 0.9776, 0.4028, 0.9227], ["O", 0.3474, 0.5464, 0.7827], ["Ca", 0.282, 0.3692, 0.8743], ["O", 0.2069, 0.6861, 0.6199], ["Ca", 0.3836, 0.4036, 0.6021], ["O", 0.6943, 0.0777, 0.6609], ["O", 0.219, 0.3466, 0.8294], ["O", 0.5259, 0.0232, 0.5783], ["O", 0.2368, 0.8552, 0.577], ["O", 0.9867, 0.0013, 0.9643], ["O", 0.4949, 0.4659, 0.9092], ["Ca", 0.7831, 0.3946, 0.7193], ["O", 0.8686, 0.785, 0.6656], ["O", 0.859, 0.6724, 0.9646], ["O", 0.9399, 0.8872, 0.8502], ["O", 0.6161, 0.0, 0.7524], ["Y", 0.4088, 0.8224, 0.6003], ["Y", 0.4178, 0.5608, 0.8224], ["Ca", 0.098, 0.9756, 0.6593], ["Ca", 0.6041, 0.3805, 0.8849], ["Ca", 0.0457, 0.1774, 0.9355], ["O", 0.8102, 0.3848, 0.6769], ["O", 0.3594, 0.6877, 0.9262], ["O", 0.1474, 0.8063, 0.6752], ["Ca", 0.6507, 0.7156, 0.5938], ["O", 0.536, 0.0068, 0.9648], ["Y", 0.509, 0.129, 0.7681], ["O", 0.6332, 0.8808, 0.6161], ["O", 0.2888, 0.3, 0.7417], ["Y", 0.0855, 0.2243, 0.7178], ["Ca", 0.7732, 0.9215, 0.6541], ["Ca", 0.3844, 0.7574, 0.885], ["O", 0.1782, 0.8498, 0.9617], ["Ca", 0.2819, 0.9165, 0.7099], ["Y", 0.0946, 0.462, 0.6081], ["Ca", 0.4404, 0.6242, 0.7093], ["Y", 0.9361, 0.6305, 0.6716], ["O", 0.5807, 0.65, 0.7443], ["Ca", 0.5683, 0.1913, 0.657], ["Ca", 0.4838, 0.27, 0.8233], ["O", 0.3972, 0.8028, 0.7011], ["O", 0.7235, 0.5796, 0.861], ["Ca", 0.3595, 0.8764, 0.9377], ["Y", 0.4791, 0.4401, 0.767], ["O", 0.563, 0.4979, 0.8081], ["Ca", 0.0394, 0.1392, 0.6071], ["Y", 0.2531, 0.317, 0.6615], ["O", 0.1037, 0.0394, 0.9105], ["Y", 0.0498, 0.7494, 0.603], ["Y", 0.0004, 0.8513, 0.9398], ["Ca", 0.8726, 0.9659, 0.8856], ["O", 0.6082, 0.5575, 0.6244], ["O", 0.3115, 0.0032, 0.7489], ["O", 0.4293, 0.6732, 0.5749], ["Y", 0.7051, 0.1127, 0.6096], ["O", 0.9235, 0.1208, 0.797], ["O", 0.4257, 0.9719, 0.6323], ["O", 0.1127, 0.9629, 0.6147], ["O", 0.0053, 0.1173, 0.6515], ["Y", 0.3517, 0.0853, 0.6066], ["O", 0.8386, 0.6072, 0.7102], ["Ca", 0.8004, 0.7815, 0.7189], ["O", 0.1628, 0.3462, 0.5801], ["O", 0.1599, 0.372, 0.9096], ["Y", 0.9101, 0.2582, 0.6677], ["O", 0.8828, 0.3292, 0.9718], ["O", 0.9177, 0.2781, 0.6242], ["O", 0.3427, 0.2247, 0.6349], ["O", 0.6018, 0.7914, 0.8119], ["O", 0.1233, 0.3706, 0.6873], ["O", 0.0114, 0.3038, 0.751], ["O", 0.8525, 0.7063, 0.5796], ["O", 0.6418, 0.7941, 0.69], ["Y", 0.2911, 0.052, 0.8925], ["Y", 0.6153, 0.9912, 0.7017], ["Ca", 0.3142, 0.7804, 0.6587], ["Ca", 0.7107, 0.0357, 0.8203], ["O", 0.5854, 0.1411, 0.8084], ["O", 0.9042, 0.5858, 0.6294], ["O", 0.844, 0.138, 0.7094], ["O", 0.6199, 0.2573, 0.6138], ["O", 0.4993, 0.1191, 0.6987], ["Ca", 0.679, 0.5221, 0.9403], ["Ca", 0.6153, 0.6704, 0.8871], ["Ca", 0.1319, 0.3572, 0.787], ["O", 0.7653, 0.3894, 0.9136], ["O", 0.3311, 0.2054, 0.5759], ["O", 0.4509, 0.439, 0.6875], ["O", 0.5133, 0.5439, 0.9648], ["O", 0.2536, 0.4452, 0.6307], ["O", 0.8395, 0.1704, 0.9218], ["Ca", 0.7519, 0.712, 0.8257], ["O", 0.9805, 0.5245, 0.5786], ["O", 0.1821, 0.3535, 0.9642], ["Y", 0.7273, 0.4766, 0.6042], ["O", 0.5836, 0.3283, 0.7449], ["Ca", 0.5187, 0.7696, 0.7707], ["Y", 0.3477, 0.4957, 0.9352], ["Y", 0.6659, 0.1997, 0.9408], ["O", 0.4086, 0.5947, 0.864], ["O", 0.8525, 0.1144, 0.8564], ["O", 0.376, 0.2172, 0.7867], ["O", 0.2133, 0.14, 0.694]]}, "structure_after_r2scan": {"lattice_angstrom": [[9.567, 5.524, 0.0], [-9.567, 5.524, 0.0], [0.0, 0.0, 51.794]], "sites_fractional": [["Ga", 0.9999, 0.5013, 0.5435], ["Ga", 0.1808, 0.8343, 0.5434], ["Ga", 0.0027, 0.9976, 0.5358], ["Ga", 0.1625, 0.334, 0.5445], ["Ga", 0.3446, 0.6607, 0.5426], ["Ga", 0.3314, 0.1684, 0.5429], ["Ga", 0.5024, 0.4949, 0.543], ["Ga", 0.6633, 0.8342, 0.5356], ["Ga", 0.5012, 0.0046, 0.5435], ["Ga", 0.6665, 0.334, 0.5356], ["Ga", 0.8324, 0.6678, 0.545], ["Ga", 0.8372, 0.1638, 0.5454], ["N", 0.1743, 0.6639, 0.5304], ["N", 0.3367, 0.0047, 0.5295], ["N", 0.1641, 0.1684, 0.5292], ["N", 0.335, 0.4916, 0.5295], ["N", 0.4998, 0.8384, 0.5284], ["N", 0.4982, 0.3292, 0.528], ["N", 0.6682, 0.6683, 0.5297], ["N", 0.8351, 0.9983, 0.5285], ["N", 0.6719, 0.1676, 0.5303], ["N", 0.8328, 0.5047, 0.5295], ["N", 0.0055, 0.83, 0.5307], ["N", 0.9956, 0.3322, 0.5303], ["Ga", 0.168, 0.6659, 0.4927], ["Ga", 0.3338, 0.0009, 0.4923], ["Ga", 0.1684, 0.1696, 0.4915], ["Ga", 0.333, 0.4984, 0.4923], ["Ga", 0.4975, 0.8338, 0.4911], ["Ga", 0.4981, 0.3326, 0.4909], ["Ga", 0.6668, 0.665, 0.4917], ["Ga", 0.8338, 0.0016, 0.4906], ["Ga", 0.6674, 0.1649, 0.492], ["Ga", 0.8352, 0.5021, 0.4916], ["Ga", 0.0011, 0.8309, 0.492], ["Ga", 0.9997, 0.3334, 0.4929], ["N", 0.0, 0.5, 0.4792], ["N", 0.1667, 0.8333, 0.4792], ["N", 0.0, 0.0, 0.4792], ["N", 0.1667, 0.3333, 0.4792], ["N", 0.3333, 0.6667, 0.4792], ["N", 0.3333, 0.1667, 0.4792], ["N", 0.5, 0.5, 0.4792], ["N", 0.6667, 0.8333, 0.4792], ["N", 0.5, 0.0, 0.4792], ["N", 0.6667, 0.3333, 0.4792], ["N", 0.8333, 0.6667, 0.4792], ["N", 0.8333, 0.1667, 0.4792], ["Ga", 0.0, 0.5, 0.4414], ["Ga", 0.1667, 0.8333, 0.4414], ["Ga", 0.0, 0.0, 0.4414], ["Ga", 0.1667, 0.3333, 0.4414], ["Ga", 0.3333, 0.6667, 0.4414], ["Ga", 0.3333, 0.1667, 0.4414], ["Ga", 0.5, 0.5, 0.4414], ["Ga", 0.6667, 0.8333, 0.4414], ["Ga", 0.5, 0.0, 0.4414], ["Ga", 0.6667, 0.3333, 0.4414], ["Ga", 0.8333, 0.6667, 0.4414], ["Ga", 0.8333, 0.1667, 0.4414], ["N", 0.1667, 0.6667, 0.4291], ["N", 0.3333, 1.0, 0.4291], ["N", 0.1667, 0.1667, 0.4291], ["N", 0.3333, 0.5, 0.4291], ["N", 0.5, 0.8333, 0.4291], ["N", 0.5, 0.3333, 0.4291], ["N", 0.6667, 0.6667, 0.4291], ["N", 0.8333, 1.0, 0.4291], ["N", 0.6667, 0.1667, 0.4291], ["N", 0.8333, 0.5, 0.4291], ["N", 0.0, 0.8333, 0.4291], ["N", 1.0, 0.3333, 0.4291], ["Ga", 0.1667, 0.6667, 0.3913], ["Ga", 0.3333, 1.0, 0.3913], ["Ga", 0.1667, 0.1667, 0.3913], ["Ga", 0.3333, 0.5, 0.3913], ["Ga", 0.5, 0.8333, 0.3913], ["Ga", 0.5, 0.3333, 0.3913], ["Ga", 0.6667, 0.6667, 0.3913], ["Ga", 0.8333, 1.0, 0.3913], ["Ga", 0.6667, 0.1667, 0.3913], ["Ga", 0.8333, 0.5, 0.3913], ["Ga", 0.0, 0.8333, 0.3913], ["Ga", 1.0, 0.3333, 0.3913], ["N", 0.0, 0.5, 0.3789], ["N", 0.1667, 0.8333, 0.3789], ["N", 0.0, 0.0, 0.3789], ["N", 0.1667, 0.3333, 0.3789], ["N", 0.3333, 0.6667, 0.3789], ["N", 0.3333, 0.1667, 0.3789], ["N", 0.5, 0.5, 0.3789], ["N", 0.6667, 0.8333, 0.3789], ["N", 0.5, 0.0, 0.3789], ["N", 0.6667, 0.3333, 0.3789], ["N", 0.8333, 0.6667, 0.3789], ["N", 0.8333, 0.1667, 0.3789], ["Ga", 0.0, 0.5, 0.3411], ["Ga", 0.1667, 0.8333, 0.3411], ["Ga", 0.0, 0.0, 0.3411], ["Ga", 0.1667, 0.3333, 0.3411], ["Ga", 0.3333, 0.6667, 0.3411], ["Ga", 0.3333, 0.1667, 0.3411], ["Ga", 0.5, 0.5, 0.3411], ["Ga", 0.6667, 0.8333, 0.3411], ["Ga", 0.5, 0.0, 0.3411], ["Ga", 0.6667, 0.3333, 0.3411], ["Ga", 0.8333, 0.6667, 0.3411], ["Ga", 0.8333, 0.1667, 0.3411], ["N", 0.1667, 0.6667, 0.3288], ["N", 0.3333, 1.0, 0.3288], ["N", 0.1667, 0.1667, 0.3288], ["N", 0.3333, 0.5, 0.3288], ["N", 0.5, 0.8333, 0.3288], ["N", 0.5, 0.3333, 0.3288], ["N", 0.6667, 0.6667, 0.3288], ["N", 0.8333, 1.0, 0.3288], ["N", 0.6667, 0.1667, 0.3288], ["N", 0.8333, 0.5, 0.3288], ["N", 0.0, 0.8333, 0.3288], ["N", 1.0, 0.3333, 0.3288], ["H", 0.3333, 1.0, 0.3091], ["H", 0.1667, 0.1667, 0.3091], ["H", 0.3333, 0.5, 0.3091], ["H", 0.5, 0.8333, 0.3091], ["H", 0.6667, 0.6667, 0.3091], ["H", 0.6667, 0.1667, 0.3091], ["H", 0.8333, 0.5, 0.3091], ["H", 0.0, 0.8333, 0.3091], ["H", 1.0, 0.3333, 0.3091], ["Ga", 0.9769, 0.4704, 0.9979], ["Ga", 0.1617, 0.8353, 0.9962], ["Ga", 0.9951, 0.0002, 0.9988], ["Ga", 0.169, 0.3347, 0.999], ["Ga", 0.3269, 0.6617, 0.005], ["Ga", 0.3341, 0.1676, 0.0054], ["Ga", 0.4998, 0.5064, 0.9979], ["Ga", 0.666, 0.8335, 0.0046], ["Ga", 0.5065, 0.0061, 0.9992], ["Ga", 0.6617, 0.336, 0.9983], ["Ga", 0.8376, 0.6685, 0.9985], ["Ga", 0.8349, 0.1842, 0.9998], ["N", 0.1551, 0.659, 0.0087], ["N", 0.3339, 0.9981, 0.0116], ["N", 0.1649, 0.1651, 0.012], ["N", 0.3337, 0.5004, 0.0132], ["N", 0.496, 0.8314, 0.0123], ["N", 0.4963, 0.3391, 0.0127], ["N", 0.6701, 0.6692, 0.0125], ["N", 0.8286, 0.0075, 0.0114], ["N", 0.6646, 0.1719, 0.0132], ["N", 0.8304, 0.4989, 0.012], ["N", 0.001, 0.837, 0.0121], ["N", 0.0077, 0.332, 0.0145], ["Ga", 0.162, 0.6651, 0.0491], ["Ga", 0.3331, 0.9982, 0.0499], ["Ga", 0.165, 0.1667, 0.0501], ["Ga", 0.3334, 0.4982, 0.0505], ["Ga", 0.4998, 0.8342, 0.0509], ["Ga", 0.5015, 0.3356, 0.0503], ["Ga", 0.6676, 0.6655, 0.0501], ["Ga", 0.8343, 0.0031, 0.0499], ["Ga", 0.667, 0.1683, 0.05], ["Ga", 0.8329, 0.4997, 0.0494], ["Ga", 0.9999, 0.8336, 0.0493], ["Ga", 0.0014, 0.3338, 0.0507], ["N", 0.0, 0.5, 0.0625], ["N", 0.1667, 0.8333, 0.0625], ["N", 0.0, 0.0, 0.0625], ["N", 0.1667, 0.3333, 0.0625], ["N", 0.3333, 0.6667, 0.0625], ["N", 0.3333, 0.1667, 0.0625], ["N", 0.5, 0.5, 0.0625], ["N", 0.6667, 0.8333, 0.0625], ["N", 0.5, 0.0, 0.0625], ["N", 0.6667, 0.3333, 0.0625], ["N", 0.8333, 0.6667, 0.0625], ["N", 0.8333, 0.1667, 0.0625], ["Ga", 0.0, 0.5, 0.1003], ["Ga", 0.1667, 0.8333, 0.1003], ["Ga", 0.0, 0.0, 0.1003], ["Ga", 0.1667, 0.3333, 0.1003], ["Ga", 0.3333, 0.6667, 0.1003], ["Ga", 0.3333, 0.1667, 0.1003], ["Ga", 0.5, 0.5, 0.1003], ["Ga", 0.6667, 0.8333, 0.1003], ["Ga", 0.5, 0.0, 0.1003], ["Ga", 0.6667, 0.3333, 0.1003], ["Ga", 0.8333, 0.6667, 0.1003], ["Ga", 0.8333, 0.1667, 0.1003], ["N", 0.1667, 0.6667, 0.1126], ["N", 0.3333, 1.0, 0.1126], ["N", 0.1667, 0.1667, 0.1126], ["N", 0.3333, 0.5, 0.1126], ["N", 0.5, 0.8333, 0.1126], ["N", 0.5, 0.3333, 0.1126], ["N", 0.6667, 0.6667, 0.1126], ["N", 0.8333, 1.0, 0.1126], ["N", 0.6667, 0.1667, 0.1126], ["N", 0.8333, 0.5, 0.1126], ["N", 0.0, 0.8333, 0.1126], ["N", 1.0, 0.3333, 0.1126], ["Ga", 0.1667, 0.6667, 0.1504], ["Ga", 0.3333, 1.0, 0.1504], ["Ga", 0.1667, 0.1667, 0.1504], ["Ga", 0.3333, 0.5, 0.1504], ["Ga", 0.5, 0.8333, 0.1504], ["Ga", 0.5, 0.3333, 0.1504], ["Ga", 0.6667, 0.6667, 0.1504], ["Ga", 0.8333, 1.0, 0.1504], ["Ga", 0.6667, 0.1667, 0.1504], ["Ga", 0.8333, 0.5, 0.1504], ["Ga", 0.0, 0.8333, 0.1504], ["Ga", 1.0, 0.3333, 0.1504], ["N", 0.0, 0.5, 0.1628], ["N", 0.1667, 0.8333, 0.1628], ["N", 0.0, 0.0, 0.1628], ["N", 0.1667, 0.3333, 0.1628], ["N", 0.3333, 0.6667, 0.1628], ["N", 0.3333, 0.1667, 0.1628], ["N", 0.5, 0.5, 0.1628], ["N", 0.6667, 0.8333, 0.1628], ["N", 0.5, 0.0, 0.1628], ["N", 0.6667, 0.3333, 0.1628], ["N", 0.8333, 0.6667, 0.1628], ["N", 0.8333, 0.1667, 0.1628], ["Ga", 0.0, 0.5, 0.2006], ["Ga", 0.1667, 0.8333, 0.2006], ["Ga", 0.0, 0.0, 0.2006], ["Ga", 0.1667, 0.3333, 0.2006], ["Ga", 0.3333, 0.6667, 0.2006], ["Ga", 0.3333, 0.1667, 0.2006], ["Ga", 0.5, 0.5, 0.2006], ["Ga", 0.6667, 0.8333, 0.2006], ["Ga", 0.5, 0.0, 0.2006], ["Ga", 0.6667, 0.3333, 0.2006], ["Ga", 0.8333, 0.6667, 0.2006], ["Ga", 0.8333, 0.1667, 0.2006], ["N", 0.1667, 0.6667, 0.2129], ["N", 0.3333, 1.0, 0.2129], ["N", 0.1667, 0.1667, 0.2129], ["N", 0.3333, 0.5, 0.2129], ["N", 0.5, 0.8333, 0.2129], ["N", 0.5, 0.3333, 0.2129], ["N", 0.6667, 0.6667, 0.2129], ["N", 0.8333, 1.0, 0.2129], ["N", 0.6667, 0.1667, 0.2129], ["N", 0.8333, 0.5, 0.2129], ["N", 0.0, 0.8333, 0.2129], ["N", 1.0, 0.3333, 0.2129], ["H", 0.3333, 1.0, 0.2326], ["H", 0.1667, 0.1667, 0.2326], ["H", 0.3333, 0.5, 0.2326], ["H", 0.5, 0.8333, 0.2326], ["H", 0.6667, 0.6667, 0.2326], ["H", 0.6667, 0.1667, 0.2326], ["H", 0.8333, 0.5, 0.2326], ["H", 0.0, 0.8333, 0.2326], ["H", 1.0, 0.3333, 0.2326], ["O", 0.554, 0.4805, 0.5753], ["O", 0.8265, 0.1073, 0.5783], ["Y", 0.7993, 0.0797, 0.7576], ["Ca", 0.1354, 0.066, 0.7655], ["O", 0.5884, 0.881, 0.8852], ["Ca", 0.9812, 0.1291, 0.835], ["O", 0.3808, 0.2249, 0.8668], ["O", 0.1811, 0.8333, 0.8871], ["Ca", 0.6451, 0.0989, 0.8852], ["O", 0.8179, 0.7695, 0.9102], ["O", 0.9166, 0.9803, 0.7447], ["O", 0.4688, 0.0792, 0.914], ["Ca", 0.9288, 0.7557, 0.8745], ["O", 0.6165, 0.3348, 0.9649], ["Ca", 0.6041, 0.5751, 0.6702], ["Y", 0.3602, 0.2227, 0.7153], ["Ca", 0.9479, 0.3712, 0.9024], ["O", 0.3031, 0.5348, 0.7828], ["Ca", 0.2701, 0.3634, 0.8741], ["O", 0.1905, 0.6617, 0.6205], ["Ca", 0.3557, 0.3788, 0.6032], ["O", 0.6539, 0.0544, 0.6617], ["O", 0.1843, 0.3417, 0.8313], ["O", 0.5072, 0.007, 0.5782], ["O", 0.2166, 0.8411, 0.5778], ["O", 0.9707, 0.0016, 0.9646], ["O", 0.4824, 0.4723, 0.9094], ["Ca", 0.7197, 0.3737, 0.7172], ["O", 0.8299, 0.7553, 0.6595], ["O", 0.849, 0.6727, 0.9641], ["O", 0.8909, 0.9011, 0.8508], ["O", 0.5666, 0.983, 0.7527], ["Y", 0.3881, 0.8055, 0.6004], ["Y", 0.3746, 0.5529, 0.8226], ["Ca", 0.0548, 0.9478, 0.6591], ["Ca", 0.593, 0.393, 0.8832], ["Ca", 0.0299, 0.1821, 0.9366], ["O", 0.7691, 0.3633, 0.6761], ["O", 0.3368, 0.684, 0.926], ["O", 0.1052, 0.7801, 0.6755], ["Ca", 0.6315, 0.6973, 0.5966], ["O", 0.5441, 0.0102, 0.9655], ["Y", 0.4651, 0.1145, 0.7687], ["O", 0.6069, 0.8624, 0.6164], ["O", 0.2347, 0.2795, 0.7443], ["Y", 0.0355, 0.1982, 0.7184], ["Ca", 0.7333, 0.8947, 0.6552], ["Ca", 0.3494, 0.7495, 0.8845], ["O", 0.173, 0.8605, 0.9617], ["Ca", 0.2402, 0.8922, 0.7101], ["Y", 0.0599, 0.4422, 0.6088], ["Ca", 0.3963, 0.5997, 0.7102], ["Y", 0.8954, 0.6061, 0.6698], ["O", 0.5365, 0.6313, 0.7457], ["Ca", 0.5263, 0.1742, 0.6572], ["Ca", 0.4478, 0.2577, 0.8235], ["O", 0.3568, 0.7807, 0.7016], ["O", 0.7081, 0.593, 0.8613], ["Ca", 0.3612, 0.8814, 0.9398], ["Y", 0.4323, 0.4224, 0.7682], ["O", 0.5196, 0.4879, 0.8091], ["Ca", 0.0123, 0.1378, 0.6101], ["Y", 0.2143, 0.2832, 0.6637], ["O", 0.0951, 0.0443, 0.9124], ["Y", 0.0266, 0.73, 0.6029], ["Y", 0.9871, 0.8557, 0.9392], ["Ca", 0.8314, 0.9823, 0.8881], ["O", 0.5749, 0.5278, 0.627], ["O", 0.2726, 0.0116, 0.7458], ["O", 0.4264, 0.67, 0.5741], ["Y", 0.6743, 0.093, 0.6105], ["O", 0.8778, 0.1179, 0.7979], ["O", 0.3972, 0.9502, 0.6317], ["O", 0.0863, 0.942, 0.6151], ["O", 0.9613, 0.0886, 0.6529], ["Y", 0.3191, 0.0625, 0.6078], ["O", 0.7649, 0.5818, 0.7051], ["Ca", 0.7477, 0.7585, 0.7229], ["O", 0.1464, 0.3427, 0.5789], ["O", 0.1449, 0.3649, 0.9083], ["Y", 0.8696, 0.2338, 0.668], ["O", 0.8685, 0.3159, 0.9726], ["O", 0.8816, 0.2567, 0.6248], ["O", 0.3189, 0.1936, 0.639], ["O", 0.5575, 0.783, 0.8122], ["O", 0.0818, 0.3435, 0.6874], ["O", 0.9628, 0.2867, 0.7505], ["O", 0.8341, 0.6908, 0.5799], ["O", 0.6036, 0.7682, 0.6914], ["Y", 0.2779, 0.0531, 0.8943], ["Y", 0.5744, 0.9705, 0.7021], ["Ca", 0.2803, 0.7665, 0.6589], ["Ca", 0.6676, 0.0284, 0.8214], ["O", 0.5419, 0.1268, 0.8086], ["O", 0.8895, 0.5546, 0.6279], ["O", 0.8011, 0.109, 0.71], ["O", 0.5882, 0.2366, 0.614], ["O", 0.4604, 0.1008, 0.6992], ["Ca", 0.6644, 0.5273, 0.9399], ["Ca", 0.5933, 0.6775, 0.8871], ["Ca", 0.0906, 0.3436, 0.7848], ["O", 0.7427, 0.3703, 0.9097], ["O", 0.3138, 0.19, 0.5765], ["O", 0.4028, 0.4082, 0.6901], ["O", 0.5025, 0.5518, 0.9648], ["O", 0.188, 0.3704, 0.6289], ["O", 0.82, 0.1562, 0.9179], ["Ca", 0.7107, 0.7122, 0.826], ["O", 0.9737, 0.5177, 0.5773], ["O", 0.1806, 0.3486, 0.9646], ["Y", 0.6949, 0.4543, 0.6063], ["O", 0.5363, 0.312, 0.7462], ["Ca", 0.4754, 0.7555, 0.771], ["Y", 0.3302, 0.4945, 0.9347], ["Y", 0.6691, 0.2056, 0.9409], ["O", 0.3835, 0.5904, 0.8646], ["O", 0.815, 0.1379, 0.8583], ["O", 0.3328, 0.1988, 0.7879], ["O", 0.1605, 0.1103, 0.6953]]}, "definitions": "The barrier for holes is the channel's valence edge less the insulator's, and that for electrons is the insulator's conduction edge less the channel's. By our own rule, the glass's valence edge passes over one filled level for every 20 anions, which in oxides usually puts it 0.2 to 0.7 eV under the highest, and with nitrogen can put it further. Its conduction edge passes over up to as many empty levels that are spread over fewer than ten atoms.", "notes_on_the_results": {"caveats": ["Half or more of this design's stacks partly crystallised, so its mean barriers aren't those of a wholly amorphous insulator."]}, "run_times": ["r²SCAN and HSE06 on the channel's crystal (4 atoms): 11 s on 16 vCPUs (Intel Xeon).", "melt, quench and vibrations of the glass with PET-MAD, 6 runs (110 atoms): 2,236 to 2,325 s each on 4 vCPUs (AMD EPYC).", "r²SCAN relaxation of the glass in the DFT code, 6 runs (110 atoms): 191 to 569 s each on 16 vCPUs (Intel Xeon).", "levels of the glass in the DFT code, once with HSE06 and twice with dielectric-dependent PBE0, 6 runs (110 atoms): 421 to 804 s each on 16 vCPUs (Intel Xeon).", "melt and quench of the insulator on the channel with PET-MAD, 10 runs (287 atoms): 636 to 1,698 s each on 16 vCPUs (AMD EPYC, Intel Xeon).", "r²SCAN relaxation of the stack in the DFT code, 10 runs (377 atoms): 643 to 1,570 s each on 16 vCPUs (Intel Xeon)."]}